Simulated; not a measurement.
{"formula": "WO(PO4)", "space_group": "Pna2_1", "property": "magnetic ground state among collinear orders", "method": {"name": "r²SCAN+U (U = 3 eV on W)", "program": "dft", "known_error": "On oxides and halides with a U in our tests, it told rightly whether a magnet has a net moment or is an antiferromagnet in 158 of 184, missed measured ordered moments by 0.3 μB on average, and gave an order to 10 of 11 that really have none."}, "notes": ["The moments are spins alone, and a site's is that within a sphere whose radius is about 0.4 of its atom's shortest bond. That holds only a third to three quarters of a 4d or 5d ion's spin.", "A label such as O1 counts that element's sites, in the structure's order.", "The values with spin–orbit coupling rest on a further run, with no atom moved and the spins started along c. All the others leave it out.", "A real form can lie above another if it is made at high pressure or temperature. DFT can also misrank two forms, as r²SCAN puts rutile above anatase, and hcp Co above bcc.", "The gap in r²SCAN+U may be too narrow, but a U on Mo or W can also open a gap in a crystal that is really a metal.", "The magnetic orders were compared without spin–orbit coupling, which is strong on W, and can change which is lowest.", "A U can give moments to a compound with one d electron that really has none, as it does the metal SrVO₃, and VO₂, whose ions really pair."], "caution": "Some of these results are doubtful; see the notes after them.", "structure": {"cell": {"a": 11.3, "b": 6.602, "c": 5.256}, "sites": [["W", "4a", 0.0614, 0.1677, 0], ["P", "4a", 0.1558, 0.47, 0.4924], ["O", "4a", 0.0074, 0.0213, 0.3054], ["O", "4a", 0.0868, 0.667, 0.5157], ["O", "4a", 0.1189, 0.3218, 0.7006], ["O", "4a", 0.1328, 0.371, 0.232], ["O", "4a", 0.213, 0.0133, 1.0199]], "relaxed_in": "r²SCAN+U (U = 3 eV on W)", "starting_structure": "a measured one from the Crystallography Open Database"}, "values": {"magnetic_order": "ferromagnetic", "kind_of_order_is_decided_in_this_method": true, "net_moment_μB_per_formula_unit": 1.0, "magnetisation_T": 0.12, "site_moments_μB": {"W": 0.41, "O1": -0.07}, "with_spin_orbit": {"sizes_of_spin_moments_μB": {"W": 0.39}, "net_spin_moment_μB_per_formula_unit": 0.97}, "without_it_on_the_same_k_points": {"sizes_of_spin_moments_μB": {"W": 0.41}, "net_spin_moment_μB_per_formula_unit": 1.0}, "list_of_orders": [{"order": "parallel spins", "energy_meV_per_magnetic_atom": 0}, {"order": "spins opposed in none of the W–W pairs at 3.71 Å, all at 5.30 Å and half at 5.75 Å", "energy_meV_per_magnetic_atom": 1.1}, {"order": "spins opposed in none of the W–W pairs at 3.71 Å, none at 5.30 Å and all at 5.75 Å", "energy_meV_per_magnetic_atom": 1.8}, {"order": "spins opposed in half of the W–W pairs at 3.71 Å, half at 5.30 Å and none at 5.75 Å", "energy_meV_per_magnetic_atom": 19.2}, {"order": "spins opposed in all of the W–W pairs at 3.71 Å, none at 5.30 Å and half at 5.75 Å", "energy_meV_per_magnetic_atom": 37}]}, "ground_state": {"method": "r²SCAN+U", "program": "dft", "energy_above_hull_meV_per_atom": 6}, "notes_on_the_results": {"notes": ["By their coarse meshes of k-points, the list's energies can be several meV off.", "The crystal lies 6 meV per atom above another structure of this formula, one from the Materials Project in space group P2_12_12_1.", "The pairs that O bridges at over 140° are W–O–W at 3.71 Å (160°).", "This is the lowest state found from 13 collinear starts. The list's distances and energies, per W, are from rougher runs with fewer k-points, on the structure relaxed from parallel spins. With the full k-points, and relaxed only where that promised a gain, the best other state lies 1.2 meV per W higher. The list leaves out further states, from +19.4 up.", "The electrons with a U may settle in several states, and this is the lowest that a search found in this cell. A run that starts from free atoms' orbitals, with high parallel spins, ends instead in a metal. Before DFT's relaxation, which may have begun from a structure that a learned potential had relaxed, that lies 3 meV per atom above the lowest state that a search of the orbitals finds."]}}